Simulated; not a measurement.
{"formula": "AgZn2AlS4", "space_group": "I-42m", "property": "Seebeck coefficient against doping and temperature", "of": {"carriers": "electrons"}, "method": {"name": "Boltzmann equation at a constant relaxation time, on HSE06's bands with spin–orbit coupling, as our own script fitted them to its levels and r²SCAN's", "program": "The DFT code and BoltzTraP2 26.3.1"}, "notes": ["BoltzTraP2 interpolated the bands from 204 k-points that symmetry leaves distinct, and misses further points near the edges by about 1 meV.", "Each mass is that of one parabolic band with as many electrons and the same conductivity or Seebeck coefficient.", "The values without an axis are for grains of all orientations side by side.", "While one sign of carrier conducts, the coefficient depends on how the relaxation time changes with energy, and not on its length. The second set of values has scattering in proportion to the density of states, which in doped crystals missed measurements by more, nearly always falling short, and sometimes had the wrong sign.", "The highest power factor is sought among the dopings of 10¹⁷ to 10²¹ per cm³ that give the coefficient the carriers' own sign, and leave the Fermi level within 0.5 eV of the gap.", "Doping only moves the Fermi level in the static crystal's bands, which is crude at 10²¹ per cm³. Phonon drag and polarons are left out, and whether the crystal can be so doped or so heated isn't calculated.", "The remaining notes are on the crystal's structure and ground state.", "r²SCAN puts Cu's and Ag's filled d levels too high, so such a compound's gap is typically 0.6 to 1.1 eV too narrow, and can close."], "caution": "Some of these results are doubtful; see the notes after them.", "structure": {"cell": {"a": 5.538, "c": 10.63}, "sites": [["Ag", "2a", 0, 0, 0], ["Zn", "4d", 0, 0.5, 0.25], ["Al", "2b", 0, 0, 0.5], ["S", "8i", 0.2292, 0.2292, 0.3711]], "relaxed_in": "r²SCAN", "starting_structure": "a calculated one from the Alexandria database"}, "values": {"net_doping_per_cm3": [1e+18, 1e+19, 1e+20, 1e+21], "seebeck_coefficient_microvolt_per_K": {"300 K": [-300, -126, -33, null], "600 K": [-391, -202, -65, null], "900 K": [-445, -252, -95, null]}, "seebeck_coefficient_with_scattering_by_density_of_states_microvolt_per_K": {"300 K": [-251, -89, -15, null], "600 K": [-339, -155, -33, null], "900 K": [-390, -200, -51, null]}, "seebeck_coefficient_by_axis_microvolt_per_K": {"a": {"300 K": [-300, -126, -33, null], "600 K": [-391, -202, -65, null], "900 K": [-446, -252, -95, null]}, "c": {"300 K": [-300, -126, -33, null], "600 K": [-390, -202, -65, null], "900 K": [-445, -252, -94, null]}}, "conductivity_over_relaxation_time_1e18_per_ohm_m_s": {"300 K": [0.12, 1.2, 10, null], "600 K": [0.12, 1.2, 10, null], "900 K": [0.11, 1.1, 9.8, null]}, "conductivity_over_relaxation_time_by_axis_1e18_per_ohm_m_s": {"a": {"300 K": [0.12, 1.2, 10, null], "600 K": [0.12, 1.1, 10, null], "900 K": [0.11, 1.1, 9.7, null]}, "c": {"300 K": [0.13, 1.2, 10, null], "600 K": [0.12, 1.2, 10, null], "900 K": [0.11, 1.1, 9.8, null]}}, "fermi_level_above_the_conduction_band_bottom_eV": {"300 K": [-0.02, 0.07, 0.32, null], "600 K": [-0.1, 0.04, 0.31, null], "900 K": [-0.21, -0.01, 0.29, null]}, "conductivity_mass_in_electron_masses": {"300 K": [0.23, 0.23, 0.28, null], "600 K": [0.24, 0.24, 0.28, null], "900 K": [0.25, 0.26, 0.29, null]}, "seebeck_mass_in_electron_masses": {"300 K": [0.22, 0.22, 0.24, null], "600 K": [0.22, 0.23, 0.24, null], "900 K": [0.23, 0.23, 0.24, null]}, "highest_power_factor_over_relaxation_time_1e10_W_per_m_K2_s": {"300 K": 1.9, "600 K": 5.2, "900 K": 9.4}, "doping_at_that_power_factor_per_cm3": {"300 K": 9e+18, "600 K": 3e+19, "900 K": 5e+19}, "seebeck_coefficient_at_that_power_factor_microvolt_per_K": {"300 K": -131, "600 K": -136, "900 K": -137}, "gap_of_these_bands_eV": 3.09}, "ground_state": {"method": "r²SCAN", "program": "dft", "energy_above_hull_meV_per_atom": 13, "magnetic_order": "none"}, "notes_on_the_results": {"notes": ["The bands are r²SCAN's, corrected by a fit to HSE06's own levels at 55 k-points. Near the edges the fit misses a point that is left out of it by about 2 meV, on average.", "The bands have a gap of 3.09 eV, against a gap of 2.42 eV in r²SCAN with spin–orbit coupling.", "Within 0.3 eV of their bottom, the conduction bands have minima at Γ (one valley).", "A null Seebeck coefficient at one doping is where the Fermi level would lie over 0.5 eV beyond the gap, which wasn't calculated."], "on_the_method": {"known_error": "In our only tests with gaps over 1 eV in r²SCAN, on three oxides and TiCoSb, whose gaps reach 2.2 eV, it fell short of all 14 measured coefficients, typically by a third."}}, "run_times": {"this_property": ["r²SCAN+SOC single point with band energies, 4 runs (8 atoms, 75 k-points): from 12 s (bands at 30 k-points) to 22 s (bands at 112 k-points) on 16 vCPUs (AMD EPYC), summing to 64 s.", "r²SCAN+SOC single point with band energies (8 atoms, 75 k-points, bands at 8 k-points): 14 s on 4 vCPUs (AMD EPYC).", "Gaussian-process model of a hybrid's correction to the bands, 3 runs: 1 to 2 s each on 4 vCPUs (AMD EPYC), summing to 4 s.", "HSE06+SOC single point with band energies, 2 runs (8 atoms, 32 k-points, light settings): 2.1 min (bands at 20 k-points) and 2.9 min (bands at 27 k-points) on 16 vCPUs (AMD EPYC).", "BoltzTraP2, band interpolation and Boltzmann transport (8 atoms, 12 bands, 204 irreducible k-points): 5 s on 4 vCPUs (AMD EPYC).", "BoltzTraP2, band interpolation and search for valleys (8 atoms, 12 bands, 204 irreducible k-points): 3 s on 4 vCPUs (AMD EPYC).", "Together these used 99 vCPU-minutes."]}}